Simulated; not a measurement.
{"formula": "Mg8Au2In", "space_group": "C2/m", "property": "plasma frequency and Fermi velocity", "method": {"name": "r²SCAN", "program": "The DFT code and BoltzTraP2 26.3.1", "known_error": "In our tests on 28 metals, its plasma frequencies missed the measured ones by 13% in the median and were mostly too high, most of all in the magnets Fe and FeSn, at 1.7 and 2.6 times the measured."}, "notes": ["BoltzTraP2 interpolated the bands from 5532 irreducible k-points. The sums over the Fermi surface are at 300 K, without spin–orbit coupling. The plasma frequency is Drude's, unscreened. All electrons are taken to have one mean free path λ, which isn't calculated. Correlations that make electrons heavier are left out."], "structure": {"cell": {"a": 8.091, "b": 12.392, "c": 5.001, "beta": 106.25}, "sites": [["Mg", "4g", 0, 0.2425, 0], ["Mg", "4i", 0.3883, 0, 0.2003], ["Mg", "8j", 0.1969, 0.1265, 0.5858], ["Au", "4h", 0, 0.3126, 0.5], ["In", "2a", 0, 0, 0]], "relaxed_in": "r²SCAN", "starting_structure": "a calculated one from the Alexandria database"}, "values": {"plasma_frequency_eV": 5.58, "rms_fermi_velocity_1e5_m_per_s": 8.09, "resistivity_times_mean_free_path_1e-16_ohm_m2": 13.8, "lowest_plasma_frequency_eV": 4.78, "highest_plasma_frequency_eV": 6.1, "resistivity_times_mean_free_path_along_best_axis_1e-16_ohm_m2": 12.0, "resistivity_times_mean_free_path_along_worst_axis_1e-16_ohm_m2": 18.6}, "ground_state": {"method": "r²SCAN", "program": "dft", "energy_above_hull_meV_per_atom": 69, "magnetic_order": "none"}, "notes_on_the_results": {"notes": ["The plasma frequency is 6.10 eV at 14° from [10−1], 5.78 along b and 4.78 at 13° from [101], with a root mean square of 5.58. On their own k-mesh, these sums have 0.40 states per eV and atom at the Fermi level.", "The resistivity times λ is 12.0 × 10⁻¹⁶ Ω m² at 10° from [10−1], 12.4 along b and 18.6 at 17° from [101], with a harmonic mean of 13.8."]}, "run_times": {"this_property": ["r²SCAN single point with band energies, 13 runs (11 atoms, 200 k-points): from 8 s (bands at 265 k-points) to 56 s (bands at 957 k-points) on 16 vCPUs, summing to 5.0 min.", "BoltzTraP2, band interpolation and Boltzmann transport, 4 runs (11 atoms, 7 bands): from 6 s (97 irreducible k-points) to 21 s (1,915 irreducible k-points) on 4 vCPUs (AMD EPYC), summing to 43 s.", "BoltzTraP2, band interpolation and Boltzmann transport (11 atoms, 7 bands, 5,532 irreducible k-points): 90 s on 32 vCPUs (AMD EPYC).", "Together these used 2.2 vCPU-hours."]}}